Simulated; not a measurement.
{"formula": "Sr2FeTiO6", "space_group": "Fm-3m", "property": "plasma frequency and Fermi velocity", "method": {"name": "r²SCAN+U (U = 2.5 eV on Fe and 1.4 eV on Ti)", "program": "The DFT code and BoltzTraP2 26.3.1", "known_error": "In our tests on 28 metals, its plasma frequencies missed the measured ones by 13% in the median and were mostly too high, most of all in the magnets Fe and FeSn, at 1.7 and 2.6 times the measured."}, "notes": ["BoltzTraP2 interpolated the bands from 585 irreducible k-points. The sums over the Fermi surface are at 300 K, without spin–orbit coupling. The plasma frequency is Drude's, unscreened. All electrons are taken to have one mean free path λ, which isn't calculated. Correlations that make electrons heavier are left out.", "These figures depend on the U, and this method can leave a real Mott insulator metallic.", "These are the figures of the magnetic order that is given, and can change much with that order.", "The remaining notes are on the crystal's structure and ground state.", "r²SCAN+U can choose the wrong magnetic order, or give one to a crystal that really has none."], "caution": "The crystal's structure or ground state is in some doubt; see the notes after the results.", "structure": {"cell": {"a": 7.771}, "sites": [["Sr", "8c", 0.25, 0.25, 0.25], ["Fe", "4a", 0, 0, 0], ["Ti", "4b", 0.5, 0.5, 0.5], ["O", "24e", 0.2495, 0, 0]], "relaxed_in": "r²SCAN+U (U = 2.5 eV on Fe and 1.4 eV on Ti)", "starting_structure": "a calculated one from the Materials Project"}, "values": {"plasma_frequency_eV": 2.7, "rms_fermi_velocity_1e5_m_per_s": 5.02, "resistivity_times_mean_free_path_1e-16_ohm_m2": 34.4}, "ground_state": {"method": "r²SCAN+U", "program": "dft", "energy_above_hull_meV_per_atom": 36, "magnetic_order": "antiferromagnetic"}, "notes_on_the_results": {"notes": ["On their own k-mesh, these sums have 0.13 states per eV and atom at the Fermi level.", "The remaining notes are on the crystal's structure and ground state.", "Another structure of this formula, one from the Materials Project in space group P4/mmm, lies 26 meV per atom below the crystal.", "The Fe ions lie on a symmetry axis and, by a rough count from the net moment, may have their d level partly filled, and no run started from a Jahn–Teller distortion that alternates from ion to ion. So r²SCAN+U could have missed a gap that needs such a distortion, or an order of the orbitals or charges.", "The crystal comes out as a metal with its U, which suits insulators: a U favours moments, and an order of charges or orbitals that would open a gap can be missed."]}, "run_times": {"this_property": ["r²SCAN+U single point with band energies, 8 runs (20 atoms, 512 k-points, spin-polarised): from 27 s (bands at 293 k-points) to 55 s (bands at 320 k-points) on 16 vCPUs, summing to 5.0 min.", "BoltzTraP2, band interpolation and Boltzmann transport, 4 runs (20 atoms, 10 bands): from 4 s (42 irreducible k-points) to 8 s (585 irreducible k-points) on 4 vCPUs (Intel Xeon), summing to 20 s.", "Together these used 82 vCPU-minutes."]}}